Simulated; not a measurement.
{"formula": "W2As3", "space_group": "C2/m", "property": "vacancy", "of": {"defect": "As vacancy", "site": ["As", "4i", 0.3942, 0, 0.8688], "charge": 0}, "method": {"name": "r²SCAN supercell, relaxed in a fixed cell", "program": "dft", "known_error": "In 25 pure metals the vacancy's energy was 0.3 eV from the measured one on average and up to 1.1 eV off; no alloy or metallic compound was checked, and of magnetic compounds only two oxides, whose O vacancies were 0.3 and 0.9 eV too high."}, "notes": ["It is in a supercell of 50 atoms that repeats every 9.6 Å.", "In the compound the chemical potential of As is at most its element's, and wherever it is lower, the vacancy costs less by as much.", "An element's sites are numbered in the order in which the structure lists them.", "The values leave out spin–orbit coupling."], "values": {"formation_energy_with_its_atom_put_in_its_element_eV": 2.11, "the_same_with_no_atom_moved_eV": 2.69, "element_as": "black As (space group Cmce, not its usual form)", "change_of_net_moment_muB": 0.0}, "structure": {"cell": {"a": 13.346, "b": 3.319, "c": 9.612, "beta": 124.82}, "sites": [["W", "4i", 0.1529, 0, 0.3727], ["W", "4i", 0.2522, 0, 0.1274], ["As", "4i", 0.0854, 0, 0.8135], ["As", "4i", 0.3752, 0, 0.4542], ["As", "4i", 0.3942, 0, 0.8688]], "relaxed_in": "r²SCAN", "starting_structure": "a calculated one from the Materials Project"}, "ground_state": {"method": "r²SCAN", "program": "dft", "energy_above_hull_meV_per_atom": 0, "magnetic_order": "none"}, "notes_on_the_results": {"notes": ["Of the sites that DFT relaxed, the cheapest is As3.", "Relaxing moves the nearest atoms: 1 As by 0.19 Å inwards; 4 W by 0.10 Å outwards on average.", "A learned potential (PET-OMat) gave DFT its first guesses, and found no other low minimum by pushing the atoms around this vacancy. Also relaxed: As2, 0.65 eV higher (its largest move is W's 0.14 Å); As1, 0.88 eV higher (its largest move is W's 0.17 Å). That comparison is only on the relaxation's coarser k-points."]}, "run_times": {"this_property": ["The learned potential PET-OMat, relaxations of a supercell with a vacancy (49 atoms, 3 defect positions): 34 s on 16 vCPUs (AMD EPYC).", "r²SCAN relaxation in a fixed cell, 4 runs (3×3×3 k-mesh): from 90 s (50 atoms, 5 steps) to 2.4 min (49 atoms, 6 steps) on 16 vCPUs (Intel Xeon), summing to 7.2 min.", "r²SCAN single point, 11 runs: from 22 s (49 atoms, 3×3×3 k-mesh) to 3.6 min (49 atoms, 168 k-points) on 16 vCPUs, summing to 16 min.", "r²SCAN single point (10 atoms, 135 k-points): 18 s on 4 vCPUs (Intel Xeon).", "Together these used 6.3 vCPU-hours.", "Its runs, timed or not, include those on the perfect crystal, but not any shared ones behind its element's energy."]}}